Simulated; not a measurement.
{"property": "core-level binding energies and their shifts (XPS)", "surface": "amorphous SiO₂ with 4.1 OH per nm²", "species": "Mo(CO)6 (hexacarbonylmolybdenum), adsorbed whole. No atom of it is within bonding distance of the surface. It accepts 2 hydrogen bonds.", "structure_from": "r²SCAN+rVV10 in our DFT code relaxed it, after a search with a learned potential. It's the lowest structure found in which the adsorbate stays whole, and its reactions, which may lead lower, weren't searched for. In that functional it lies at -0.76 eV from the clean slab and the free adsorbate.", "series": ["Core levels after adsorption of the metal carbonyls on amorphous SiO₂ with 4.1 OH per nm², changing the metal", "Core levels after adsorption of compounds of Mo on amorphous SiO₂ with 4.1 OH per nm², changing the ligands", "Core levels after adsorption of Mo(CO)6 on hydroxylated amorphous oxides, changing the oxide", "Core levels after adsorption of Mo(CO)6 on hydroxylated SiO₂, changing its form and face", "Core levels after adsorption of Mo(CO)6 on the metals, nitrides and oxides that meet in selective deposition, changing the surface", "Core levels after adsorption of Mo(CO)6 on amorphous SiO₂, changing how the surface is ended"], "slab": "The slab was cut from a glass that the learned potential PET-MAD-S 1.6 quenched from the melt, and that r²SCAN+rVV10 relaxed to zero stress. Its lower part is held, and the cut bonds there are capped with H or OH. That potential chose which silanols to condense, and annealed the top, and r²SCAN+rVV10 then chose among several forms. Here its cell has 66 O, 29 Si, 12 H, Mo and 6 C in all, on 1.45 nm², which makes 0.69 of the added species per nm². This is one patch of 1.5 nm² of one glass, whose sites differ from each other and from other patches'. It has strained small rings, and hollows about 5 Å deep. The clean face is metastable, as a rearranged form of a slab of 101 atoms lies about 1.6 eV lower in r²SCAN+rVV10.", "definition": "A binding energy is the energy that takes one electron out of that atom's core shell, with the other electrons relaxed and the nuclei held, as in the main line of an X-ray photoelectron spectrum (XPS). It counts from the clean face's vacuum level, with the substrate's own lines held where they are on the clean face, as spectra are aligned in practice. A measured spectrum counts from the sample's Fermi level, and so lies several eV lower, so it's the distances between the lines here, the substrate's included, that compare with one. A shift is this line less the other, so that a positive one is a higher binding energy. Its initial-state part is the change in the depth of the shell's Kohn–Sham level without a hole, and its final-state part is the rest, which is negative where the hole is better screened. Satellites, multiplets and vibrations are left out.", "method": "Plane-wave PAW DFT in VASP 6.6.1, in r²SCAN, HSE06 and PBEsol, all on that one structure, with a cutoff of 450 eV, real-space projectors, Gaussian smearing of 0.05 eV, the Γ point, and the Coulomb kernel cut off across the vacuum. The PAW files are O, Si_GW, H, Mo_sv and C. Each energy is the difference of two self-consistent total energies, with and without the hole (ΔSCF). The hole is spherical and has no spin, and the rest of the core is frozen. The runs have no spin. The electron leaves the slab. Our own classical correction turns the thin slab, with a hole in every cell, into a thick solid with one hole. It treats the hole as a charge in a layered dielectric (after Komsa and Pasquarello, Phys. Rev. Lett. 110, 095505, 2013), whose permittivity is the slab's own answer to a field in r²SCAN. With a hole the bands' fillings are held, with few or no empty bands, so VASP's warnings of too few bands and of their order are expected. The energy is minimised until a step gains under 3 meV, or for at most 16 steps (twice, if those still gain over 30), in PBEsol from the ground state's orbitals, and then in each other functional from the last one's. That aims at the state which grows out of the ground state, though where the hole pulls an empty level down, electrons can drift into it. Charges are Bader's, from critic2, and count the hole's own. They're only a rough guide to a shift, since a hole makes its atom's basin swell, and the border between two atoms of one element moves easily. So a species' gain of Bader electrons overstates what the hole draws from the slab, most of all where its atom is bonded to the surface. A bond here is a distance within about 0.4 Å of the sum of two covalent radii.", "scale": "", "known_errors": "Our lab check was on OH, water and small molecules on oxides, half of them on TiO₂. r²SCAN missed 14 measured shifts between two lines of one element in one sample by 0.30 eV on average, or 11% of their mean size (HSE06 by 0.31 eV and PBEsol by 0.29 eV), and by 1.1 at most, and had the right sign in 14 of the 14 of 0.2 eV or more. It missed 4 distances between lines of unlike elements by 0.34 eV on average, or 0.16% (HSE06 by 0.26 eV and PBEsol by 0.53 eV), and by 0.5 at most. That met our own marks. It had no case like this one, with such a species on this sort of substrate, so these values' errors may be larger. A transition metal's own line in a compound is less sure: r²SCAN missed 6 measured shifts of Ti, Cr, Fe and Co between gases by 0.45 eV on average, or 18% (HSE06 by 0.30 eV). The scale of Mo is set in a metallic crystal, and carries over to other materials less well. On such scales r²SCAN's binding energies of gases were off from measurements by -0.1 to +0.1 eV for Sn, -1.2 to -0.3 eV for Ti, -1.1 to -0.3 eV for Cr, +0.3 to +0.4 eV for Fe and +0.2 to +0.9 eV for Co (at most 0.3%), and no other element was tested. A distance between such a line and another element's has that error too, and shifts between like compounds should be surer. On the molecules by which we chose the PAW files, r²SCAN's shifts differed on average from those of all-electron PySCF, whose whole core relaxes, by 0.17 eV for Mo (3%; 4 molecules; 0.04 eV in the final-state part alone), 0.03 eV for O (2%; 8 molecules; 0.05 eV in the final-state part alone), 0.05 eV for C (1%; 10 molecules; 0.03 eV in the final-state part alone) and 0.18 eV for Si (7%; 6 molecules; 0.11 eV in the final-state part alone). In tests on a few insulators and semiconductors, a line moved by 0.03 eV on average and 0.16 at most with the holes twice as far apart, at the same coverage (21 holes, in PBEsol); by 0.03 eV on average and 0.10 at most with a thicker slab (9 holes, in PBEsol); by 0.01 eV on average and 0.08 at most with a finer k-mesh (15 holes, in PBEsol); by 0.03 eV on average and 0.13 at most with a cutoff of 600 eV and exact projectors (9 holes, in r²SCAN). Between our thin slabs of one compound, the distance of the substrate's own lines from each other varies by up to about 0.4 eV (0.7 in SrTiO₃). No shift of a surface species from a free molecule was checked against measurements, and such a one also has the error of the face's vacuum level. The lines are for this coverage, and include the field of the species in the other cells. In three PBEsol tests outside metals, a quarter of the coverage moved a line by 0.14 to 0.37 eV, or 14 to 27% of the species' change to the vacuum level. A line also depends on its structure: bonds 0.02 Å shorter moved one molecule's Hf 4f by 0.22 eV.", "substrate": {"about": "Its own lines are of a hole on one atom near the clean slab's middle, which is only 5 Å under its outermost atoms, moved by their initial-state shifts to the mean of that element's atoms there.", "binding_energy_eV": {"Si 2p3/2": {"r²SCAN": 108.86, "HSE06": 108.91, "PBEsol": 108.59}, "O 1s": {"r²SCAN": 538.2, "HSE06": 538.17, "PBEsol": 538.16}}, "standard_deviation_of_those_atoms'_levels_in_r²SCAN_eV": {"Si": 0.18, "O": 0.16}, "electronic_permittivity_in_the_slab's_middle_in_r²SCAN": 2.3, "change_of_the_vacuum_level_from_the_clean_face's_in_r²SCAN_eV": 0.1}, "lines": [{"line": "Mo 3d5/2", "atom": "Mo1", "which_is": "Mo in Mo(CO)6 (which has no bond to the surface), bonded to 6 C", "atoms_like_it_with_itself": 1, "bond_lengths_ang": {"C": [2.0, 2.05, 2.05, 2.07, 2.07, 2.09]}, "height_over_the_clean_face's_outermost_heavy_atom_ang": 0.7, "binding_energy_eV": {"r²SCAN": 234.33, "HSE06": 234.34, "PBEsol": 234.23}, "shifts": [{"from": "free Mo(CO)6's Mo bonded to 6 C", "eV": {"r²SCAN": -0.51, "HSE06": -0.51, "PBEsol": -0.56}, "initial-state_part_in_r²SCAN_eV": 0.12, "final-state_part_in_r²SCAN_eV": -0.63}], "in_r²SCAN": {"bader_charge_without_and_with_the_hole_e": [1.41, 1.13], "species'_gain_of_bader_electrons_with_the_hole": 0.04, "correction_for_the_hole's_images_already_included_eV": 2.43}}, {"line": "O 1s", "atom": "O2", "which_is": "O in Mo(CO)6 (which has no bond to the surface), bonded to C", "atoms_like_it_with_itself": 6, "bond_lengths_ang": {"C": [1.14]}, "height_over_the_clean_face's_outermost_heavy_atom_ang": 3.6, "binding_energy_eV": {"r²SCAN": 539.19, "HSE06": 539.2, "PBEsol": 539.16}, "shifts": [{"from": "the substrate's own line", "eV": {"r²SCAN": 0.99, "HSE06": 1.03, "PBEsol": 1.0}, "initial-state_part_in_r²SCAN_eV": 1.74, "final-state_part_in_r²SCAN_eV": -0.75}, {"from": "free Mo(CO)6's O bonded to C", "eV": {"r²SCAN": -0.59, "HSE06": -0.6, "PBEsol": -0.63}, "initial-state_part_in_r²SCAN_eV": 0.03, "final-state_part_in_r²SCAN_eV": -0.62}], "in_r²SCAN": {"bader_charge_without_and_with_the_hole_e": [-1.14, -0.67], "species'_gain_of_bader_electrons_with_the_hole": 0.04, "range_of_the_like_atoms'_initial-state_shifts_from_this_one_eV": [-0.06, 0.29], "correction_for_the_hole's_images_already_included_eV": 2.5}}, {"line": "C 1s", "atom": "C3", "which_is": "C in Mo(CO)6 (which has no bond to the surface), bonded to O and Mo", "atoms_like_it_with_itself": 6, "bond_lengths_ang": {"O": [1.14], "Mo": [2.07]}, "height_over_the_clean_face's_outermost_heavy_atom_ang": -1.2, "binding_energy_eV": {"r²SCAN": 292.79, "HSE06": 293.16, "PBEsol": 292.74}, "shifts": [{"from": "free Mo(CO)6's C bonded to O and Mo", "eV": {"r²SCAN": -0.61, "HSE06": -0.6, "PBEsol": -0.66}, "initial-state_part_in_r²SCAN_eV": 0.04, "final-state_part_in_r²SCAN_eV": -0.65}], "in_r²SCAN": {"bader_charge_without_and_with_the_hole_e": [0.93, 0.39], "species'_gain_of_bader_electrons_with_the_hole": 0.04, "range_of_the_like_atoms'_initial-state_shifts_from_this_one_eV": [-0.06, 0.34], "correction_for_the_hole's_images_already_included_eV": 2.4}}], "agreement_of_the_functionals": {"shifts_whose_sign_they_agree_on": 4, "shifts_whose_sign_they_disagree_on": 0, "their_mean_span": "0.05 eV, or 7% of the shifts' mean size"}, "clean_face's_top_atoms'_binding_energies_in_r²SCAN_eV": ["O bonded to H and Si, 0.0 Å deep: 537.80", "O bonded to H and Si, 0.4 Å deep: 538.92", "O bonded to 2 Si, 2.8 Å deep: 538.15"], "structure": {"about": "In Å, with z along the outward normal. The atoms with lines are numbered, and the rest of the species and the slab's nearest atoms follow.", "cell_ang": [[12.048, 0.0, 0.0], [-0.184, 12.041, 0.0], [0.0, 0.0, 24.0]], "atoms": ["Mo1 0.00 0.00 0.00", "O2 -1.31 -0.17 2.90", "C3 0.75 0.22 -1.92", "O 1.11 0.40 -2.99", "C -0.57 1.97 -0.04", "O -0.88 3.06 -0.01", "C 1.82 0.59 0.84", "O 2.79 0.90 1.34", "C -1.74 -0.63 -0.75", "O -2.76 -1.01 -1.15", "C 0.57 -1.98 0.22", "O 0.82 -3.07 0.44", "C -0.82 -0.11 1.87", "H -4.09 0.35 -1.07", "H -4.08 -2.73 -0.90", "H -8.21 -0.64 -0.82", "O -4.75 1.04 -1.02", "O -9.55 -3.61 -1.92", "O -13.37 -6.84 -1.99", "O -8.65 -1.57 -3.33", "O -4.48 -3.57 -1.13", "O -8.51 -1.56 -0.68", "O -15.53 -8.57 -1.44", "O -7.46 0.77 -1.26", "Si -14.48 -7.89 -2.48", "O -13.68 -9.20 -3.11", "O -11.51 -9.32 -5.28", "O -13.96 -11.78 -4.19", "O -7.89 1.73 -3.70", "O -11.07 -5.67 -1.92", "H -6.54 0.64 -0.94", "O -8.77 3.02 -1.49"]}, "run_times": ["the ground state of a slab in VASP, in PBEsol and then r²SCAN and then HSE06, with its answer to a field (114 atoms): 977 s on 16 vCPUs (AMD EPYC).", "a core hole of a slab in VASP, in PBEsol and then r²SCAN and then HSE06, 3 runs (114 atoms): 546 to 798 s each on 16 vCPUs (AMD EPYC, Intel Xeon)."]}